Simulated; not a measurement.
{"material": "amorphous SiO₂/largely crystalline HfO₂ with an oxide layer of 75% Dy and 25% Sm", "family": "dipole layers between amorphous silica and largely crystalline hafnia", "design": {"dopant": "Dy", "codopant": "Sm", "share": 25}, "added_cations_1e14_per_cm2": {"Dy": 5.44, "Sm": 1.81}, "method": "Learned potentials made this structure. NEP89 quenched the two films, and PET-MAD relaxed them, and then, with every mass set to 25 u, melted the middle of the stack at 5000 K, held it at 3200 K for 4.5 ps, cooled it to 1400 K in 9 ps and then to 100 K, and relaxed it. r²SCAN in our DFT code at 500 eV (PAW, Γ point, dipole correction) then relaxed it for up to 12 steps, towards 0.12 eV/Å. Atoms tagged 0 stayed where the potentials put them, and those tagged 2 moved as one body. The undoped stacks' and crystalline oxides' values were calculated beforehand in our DFT code, with the same PAW files. A threshold shift is the vacuum step of a blank, which is the same stack with a layer of HfO₂, less this stack's. The learned potential is poor for open 4f shells, so it melted Y in place of Dy, and only the DFT relaxation tells the two apart. There Dy is trivalent, with its 4f electrons held in the core, so their levels are left out of the gap. The learned potential is poor for open 4f shells, so it melted Y in place of Sm, and only the DFT relaxation tells the two apart. There Sm is trivalent, with its 4f electrons held in the core, so their levels are left out of the gap.", "check_against_measurements": "This method missed its check: for six elements, differences between mean shifts were 0.32 V off, where 0.25 was allowed and predicting no change gives 0.44. That supports a large change's direction, and not its size. The other quantities are unchecked. Measured with Dy alone, in other stacks: about −0.25 V from a 1 nm cap, of which an unknown share reached the interface (Van Elshocht et al., Journal of Vacuum Science and Technology B 27, 209, 2009). No measured shift was compared for Sm.", "limits": "There is no silicon channel, gate metal or fixed charge, and the layer was put at the interface by hand. The potentials have no explicit long-range electrostatics. PET-MAD's energies favour large dipoles more than r²SCAN's do, so it probably exaggerates differences between layers. The slab's free faces can set its gap. The melt's height is fixed by an assumed volume for each oxide, which the added thickness mostly repeats.", "note": "This is one small glass. Its step scatters from glass to glass by 0.6 to 1.2 V, depending on the layer, so only the mean of many is a prediction. A state's shares are as our DFT code divides it among the atoms, and another division would give other shares.", "caution": "Some of these results are doubtful; see the notes after them.", "zero_of_the_shifts": "The blank only adds HfO₂ to HfO₂, which should shift nothing, yet its vacuum step lies 0.26 ± 0.05 V from that of the stack with no layer, for an unknown cause. So the zero of these shifts is unsure by about that much, and those from the blank were mostly more negative than the measured ones.", "threshold_shift_of_all_cells_V": {"mean": -0.396, "standard_error": 0.062, "cells": 128, "mean_from_the_stack_with_no_layer": -0.131}, "r2SCAN": {"vacuum_step_hafnia_less_silica_eV": -0.229, "slab_gap_eV": 3.892, "highest_filled_state_shares": {"Si": 0.01, "O": 0.95, "Hf": 0.01, "Dy": 0.03, "Sm": 0.01}, "lowest_empty_state_shares": {"Si": 0.26, "O": 0.67, "Hf": 0.03, "Dy": 0.03, "Sm": 0.0}, "threshold_shift_V": -1.566, "largest_force_left_eV_per_angstrom": 0.071, "dopants": {"Dy": {"effective_coordination_number": 4.64, "oxygen_bond_angstrom": 2.222, "share_of_its_oxygens_on_Si": 0.29, "share_of_its_oxygens_on_Hf": 0.62}, "Sm": {"effective_coordination_number": 5.59, "oxygen_bond_angstrom": 2.367, "share_of_its_oxygens_on_Si": 0.08, "share_of_its_oxygens_on_Hf": 0.85}}, "Si_O_Si_bridges": 43, "oxygens_on_one_Si": 9, "O_O_bonds": 0}, "structure_from_the_learned_potentials": {"cell_angstrom": [10.5, 10.5, 29.0], "elements": "Si O O Si O O Si O O O O O O O O O O O Si Si O Si O O O O Si Si O O Si O O Si Si O Si O Si Si O O O O Si Si O O O O O O O Si Si O O O Si Si Si O O Si O O O Si O O O Si O O O O Hf O O O O Hf O O O O Hf O O O O O O Hf O Hf O O Hf O O O O Hf Hf Hf Hf Hf O Hf Hf Hf Hf O Hf Hf Hf O Hf O O O O Hf O Hf O O O O O O O O O O Hf O O Hf O Hf O O O Dy Dy Dy Dy Sm O Sm O O O Dy O O O O O O O Dy", "tags": "00100110100011011001000010011011101100100111100001101101110010010111010111121121111211222212122221221222112121112122112211122111221212221122211211111111111111111111", "positions_angstrom": [[9.808, 4.388, 5.936], [6.827, 3.411, 7.729], [8.86, 5.476, 11.107], [0.954, 9.727, 6.383], [6.502, 7.398, 5.387], [2.38, 4.462, 10.501], [2.895, 4.441, 8.987], [2.878, 5.903, 8.292], [8.522, 7.635, 9.706], [0.759, 0.532, 5.397], [5.803, 4.938, 5.939], [9.678, 7.114, 7.391], [4.144, 4.994, 12.169], [4.669, 10.271, 10.91], [9.866, 4.404, 7.55], [3.457, 8.589, 9.076], [5.648, 7.137, 12.238], [4.779, 7.23, 7.224], [6.358, 0.833, 6.371], [9.367, 1.759, 10.757], [8.28, 4.0, 5.541], [10.03, 7.358, 5.828], [0.396, 3.266, 5.443], [7.738, 0.859, 7.27], [6.53, 4.352, 10.187], [0.888, 8.255, 5.702], [6.811, 3.658, 6.133], [9.261, 7.074, 11.05], [2.076, 9.543, 11.115], [4.859, 0.7, 7.087], [0.128, 3.386, 8.513], [3.014, 7.192, 11.456], [4.778, 6.46, 9.811], [3.263, 0.778, 7.521], [5.859, 3.321, 9.095], [5.4, 4.756, 15.026], [3.914, 7.117, 8.567], [10.159, 9.804, 7.405], [5.794, 0.96, 11.235], [6.037, 6.415, 6.582], [4.265, 3.652, 8.548], [7.224, 4.548, 12.908], [5.898, 1.844, 9.797], [10.092, 0.972, 11.917], [2.646, 4.306, 12.122], [0.844, 1.93, 6.248], [7.196, 6.24, 7.741], [6.655, 10.052, 5.39], [10.175, 5.834, 5.261], [1.6, 5.275, 13.007], [1.642, 3.689, 8.262], [2.39, 1.992, 6.811], [0.371, 7.372, 10.863], [3.344, 9.878, 10.088], [7.415, 8.677, 5.784], [8.758, 7.908, 12.335], [10.297, 2.896, 9.948], [3.056, 0.697, 9.13], [9.21, 0.554, 7.917], [8.287, 7.394, 8.159], [1.571, 6.545, 14.082], [6.299, 2.237, 5.526], [8.869, 8.301, 5.14], [1.66, 8.014, 11.646], [10.222, 1.77, 7.448], [8.254, 2.799, 11.303], [7.172, 0.186, 11.697], [4.481, 6.454, 11.44], [7.6, 8.695, 7.427], [9.052, 0.731, 9.495], [2.43, 9.941, 7.051], [7.673, 4.333, 11.374], [6.325, 0.164, 20.173], [4.567, 5.572, 18.092], [6.28, 5.314, 20.232], [6.24, 9.001, 23.849], [3.535, 3.805, 18.701], [3.16, 5.177, 20.177], [2.742, 9.004, 23.851], [6.494, 7.908, 19.487], [8.356, 6.201, 15.298], [7.96, 9.616, 19.22], [5.175, 2.659, 19.316], [4.486, 6.599, 21.846], [9.282, 7.987, 19.378], [2.964, 6.686, 14.85], [4.485, 2.601, 23.423], [9.738, 6.562, 23.808], [0.988, 9.323, 22.038], [2.738, 3.749, 23.86], [9.578, 2.742, 19.687], [6.236, 1.308, 23.793], [1.534, 3.264, 19.014], [2.739, 10.438, 22.317], [0.981, 1.353, 21.838], [6.24, 10.439, 22.321], [4.484, 1.348, 21.837], [0.86, 6.076, 18.274], [9.74, 10.443, 22.323], [9.74, 9.006, 23.855], [9.638, 5.408, 20.33], [4.489, 9.321, 22.032], [7.989, 1.352, 21.841], [4.49, 7.855, 23.427], [6.159, 9.353, 16.231], [0.632, 1.409, 19.659], [0.986, 2.601, 23.428], [1.56, 2.521, 16.495], [6.233, 3.75, 23.85], [1.012, 7.604, 19.429], [7.929, 6.42, 19.711], [10.286, 4.412, 18.679], [7.991, 7.855, 23.428], [2.998, 7.902, 19.51], [6.237, 5.189, 22.326], [2.737, 5.19, 22.333], [4.597, 6.734, 19.749], [0.659, 2.798, 14.701], [0.989, 7.857, 23.432], [9.736, 1.31, 23.798], [5.349, 7.457, 15.957], [2.588, 0.302, 20.045], [7.893, 9.039, 17.198], [9.738, 5.192, 22.334], [7.992, 6.601, 21.845], [4.181, 5.774, 16.093], [9.702, 0.006, 20.179], [0.863, 8.649, 17.766], [7.989, 4.075, 22.04], [7.993, 9.324, 22.035], [6.497, 0.712, 15.575], [2.739, 6.562, 23.804], [4.699, 9.935, 17.712], [2.734, 1.308, 23.788], [0.988, 4.076, 22.046], [6.242, 6.559, 23.798], [8.22, 9.693, 13.095], [0.622, 1.007, 17.674], [4.484, 4.072, 22.035], [7.987, 2.603, 23.427], [9.736, 3.752, 23.86], [4.443, 0.754, 19.296], [10.23, 3.549, 16.866], [0.984, 6.604, 21.85], [3.251, 1.713, 17.897], [9.555, 4.405, 14.846], [2.401, 10.087, 17.21], [1.232, 1.23, 13.423], [6.614, 6.574, 14.092], [7.407, 2.309, 19.891], [6.981, 8.844, 14.362], [9.548, 7.245, 16.746], [8.107, 2.854, 15.044], [1.302, 7.964, 13.238], [2.456, 2.788, 12.549], [6.156, 2.838, 14.192], [5.382, 1.908, 12.445], [0.414, 6.292, 15.165], [9.436, 10.48, 14.44], [7.919, 0.944, 18.302], [2.929, 4.092, 16.716], [8.612, 5.588, 18.011], [2.188, 0.8, 15.449], [8.646, 1.141, 16.156]]}, "structure_after_r2SCAN": {"cell_angstrom": [10.5, 10.5, 29.0], "elements": "Si O O Si O O Si O O O O O O O O O O O Si Si O Si O O O O Si Si O O Si O O Si Si O Si O Si Si O O O O Si Si O O O O O O O Si Si O O O Si Si Si O O Si O O O Si O O O Si O O O O Hf O O O O Hf O O O O Hf O O O O O O Hf O Hf O O Hf O O O O Hf Hf Hf Hf Hf O Hf Hf Hf Hf O Hf Hf Hf O Hf O O O O Hf O Hf O O O O O O O O O O Hf O O Hf O Hf O O O Dy Dy Dy Dy Sm O Sm O O O Dy O O O O O O O Dy", "tags": "00100110100011011001000010011011101100100111100001101101110010010111010111121121111211222212122221221222112121112122112211122111221212221122211211111111111111111111", "positions_angstrom": [[9.808, 4.388, 5.936], [6.827, 3.411, 7.729], [8.901, 5.487, 10.991], [0.954, 9.727, 6.383], [6.502, 7.398, 5.387], [2.351, 4.476, 10.452], [2.889, 4.435, 8.956], [2.878, 5.903, 8.292], [8.48, 7.68, 9.692], [0.759, 0.532, 5.397], [5.803, 4.938, 5.939], [9.678, 7.114, 7.391], [4.122, 5.068, 12.12], [4.677, 10.295, 10.887], [9.866, 4.404, 7.55], [3.501, 8.614, 9.041], [5.617, 7.263, 12.11], [4.779, 7.23, 7.224], [6.358, 0.833, 6.371], [9.295, 1.73, 10.736], [8.28, 4.0, 5.541], [10.03, 7.358, 5.828], [0.396, 3.266, 5.443], [7.738, 0.859, 7.27], [6.519, 4.374, 10.15], [0.888, 8.255, 5.702], [6.811, 3.658, 6.133], [9.282, 7.091, 10.978], [2.049, 9.591, 11.004], [4.859, 0.7, 7.087], [0.123, 3.38, 8.522], [2.984, 7.235, 11.327], [4.791, 6.445, 9.769], [3.263, 0.778, 7.521], [5.852, 3.33, 9.08], [5.413, 4.884, 14.879], [3.914, 7.117, 8.567], [10.159, 9.804, 7.405], [5.808, 0.988, 11.178], [6.037, 6.415, 6.582], [4.265, 3.652, 8.548], [7.264, 4.651, 12.824], [5.903, 1.842, 9.729], [9.966, 0.887, 11.895], [2.637, 4.358, 12.061], [0.844, 1.93, 6.248], [7.196, 6.24, 7.741], [6.655, 10.052, 5.39], [10.175, 5.834, 5.261], [1.544, 5.329, 12.866], [1.631, 3.678, 8.241], [2.39, 1.992, 6.811], [0.373, 7.392, 10.687], [3.369, 9.901, 10.05], [7.415, 8.677, 5.784], [8.809, 7.922, 12.266], [10.309, 2.821, 9.938], [3.061, 0.728, 9.119], [9.21, 0.554, 7.917], [8.287, 7.394, 8.159], [1.538, 6.632, 13.903], [6.299, 2.237, 5.526], [8.869, 8.301, 5.14], [1.631, 8.058, 11.493], [10.222, 1.77, 7.448], [8.25, 2.842, 11.248], [7.21, 0.242, 11.569], [4.459, 6.513, 11.381], [7.6, 8.695, 7.427], [9.017, 0.705, 9.479], [2.43, 9.941, 7.051], [7.685, 4.382, 11.306], [6.171, 0.398, 19.852], [4.44, 5.798, 17.826], [6.169, 5.488, 19.903], [6.102, 9.227, 23.512], [3.396, 4.057, 18.41], [2.998, 5.416, 19.866], [2.604, 9.23, 23.514], [6.322, 8.11, 19.185], [8.36, 6.329, 15.017], [7.835, 9.886, 18.964], [4.988, 2.897, 18.984], [4.349, 6.824, 21.51], [9.134, 8.208, 19.089], [2.972, 6.843, 14.556], [4.347, 2.826, 23.086], [9.601, 6.788, 23.471], [0.851, 9.549, 21.701], [2.601, 3.975, 23.524], [9.505, 2.988, 19.367], [6.098, 1.533, 23.457], [1.429, 3.465, 18.671], [2.601, 10.664, 21.981], [0.843, 1.578, 21.501], [6.103, 10.664, 21.984], [4.347, 1.574, 21.5], [0.738, 6.336, 18.021], [9.602, 10.668, 21.987], [9.602, 9.232, 23.519], [9.498, 5.634, 20.01], [4.352, 9.547, 21.695], [7.851, 1.577, 21.505], [4.353, 8.08, 23.091], [6.073, 9.551, 15.964], [0.51, 1.638, 19.339], [0.848, 2.826, 23.091], [1.488, 2.707, 16.225], [6.096, 3.975, 23.514], [0.877, 7.835, 19.212], [7.795, 6.639, 19.382], [10.182, 4.651, 18.362], [7.854, 8.08, 23.092], [2.866, 8.144, 19.227], [6.099, 5.415, 21.99], [2.6, 5.416, 21.996], [4.474, 7.004, 19.438], [0.532, 2.837, 14.43], [0.852, 8.082, 23.096], [9.599, 1.536, 23.462], [5.31, 7.619, 15.726], [2.449, 0.515, 19.697], [7.79, 9.317, 16.955], [9.601, 5.418, 21.997], [7.854, 6.826, 21.509], [4.146, 5.933, 15.84], [9.596, 0.224, 19.859], [0.743, 8.91, 17.569], [7.852, 4.3, 21.704], [7.855, 9.549, 21.699], [6.444, 0.901, 15.326], [2.601, 6.787, 23.467], [4.604, 10.152, 17.422], [2.597, 1.533, 23.452], [0.85, 4.302, 21.709], [6.104, 6.784, 23.462], [8.304, 9.752, 12.959], [0.469, 1.22, 17.346], [4.346, 4.297, 21.699], [7.849, 2.829, 23.091], [9.598, 3.977, 23.523], [4.315, 0.987, 18.99], [10.215, 3.812, 16.549], [0.847, 6.829, 21.513], [3.116, 1.906, 17.57], [9.496, 4.534, 14.543], [2.309, 10.27, 16.995], [1.245, 1.267, 13.265], [6.586, 6.696, 13.953], [7.25, 2.711, 19.585], [6.972, 8.98, 14.159], [9.501, 7.51, 16.481], [8.11, 2.946, 14.874], [1.22, 8.034, 13.058], [2.5, 2.842, 12.493], [6.131, 2.905, 14.136], [5.408, 1.971, 12.353], [0.416, 6.382, 14.994], [9.46, 10.412, 14.4], [7.83, 1.201, 18.048], [2.849, 4.296, 16.4], [8.473, 5.754, 17.718], [2.144, 0.927, 15.212], [8.686, 1.247, 15.984]]}, "notes_on_the_results": {"known_limit": "Where our DFT code holds a lanthanide's 4f shell in the core, it uses pslibrary's PAW files with an added f projector. That projector was set by agreement with VASP, so a repeat in VASP isn't wholly independent. "}, "run_times": ["melt and quench of 2 cells with the learned potential PET-MAD, 64 runs (164 atoms): 2,102 to 5,793 s each on 4 vCPUs (AMD EPYC, Intel Xeon).", "r²SCAN relaxation in our DFT code, 128 runs (164 atoms): 162 to 1,256 s each on 16 vCPUs (AMD EPYC, Intel Xeon).", "HSE06 single point in our DFT code, 4 runs (164 atoms): 432 to 1,277 s each on 16 vCPUs (AMD EPYC, Intel Xeon)."]}